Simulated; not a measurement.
{"material": "amorphous Hf₇₀La₃₀ oxynitride with 31% N", "nominal_atomic_percent": {"Hf": 26.91, "La": 11.53, "N": 19.08, "O": 42.48}, "how_its_cells_were_made": "The learned potential PET-MAD-S 1.6 cooled 6 melts of about 102 atoms (starting temperature 4400 to 4500 K) at 97 to 99 K/ps, with its pressure corrected to DFT's, to 45% of their starting temperature, and then to 300 K in a few ps. VASP, in r²SCAN+rVV10 without spin, then relaxed each glass's atoms and volume at 0 K. Springs kept the hot anions from pairing. So fast a quench leaves more disorder than a real glass has, and the composition may really crystallise or unmix.", "cell": "Number 2 of 6. One cell's values scatter about the glass's.", "atoms_in_the_cell": {"Hf": 28, "La": 12, "N": 20, "O": 44}, "structure": {"method": "A learned potential's quench, last relaxed in r²SCAN+rVV10 by our DFT code.", "cubic_cell_side_angstrom": 11.451, "positions_angstrom": {"Hf": [[7.61, 2.64, 10.87], [3.08, 7.07, 4.35], [8.13, 9.92, 2.03], [8.05, 0.15, 8.16], [9.63, 8.11, 11.38], [10.42, 4.47, 0.11], [5.0, 10.54, 7.46], [9.85, 8.23, 8.39], [2.18, 11.2, 0.23], [6.4, 8.22, 9.36], [5.57, 10.94, 10.47], [1.13, 8.57, 6.23], [2.95, 10.78, 5.24], [4.25, 6.4, 7.36], [1.82, 2.95, 10.96], [8.02, 2.69, 6.15], [1.29, 7.41, 0.79], [10.89, 1.14, 5.44], [9.36, 9.29, 5.57], [1.3, 1.68, 2.48], [10.59, 11.29, 10.84], [2.08, 0.59, 8.17], [7.15, 4.65, 2.53], [6.48, 5.16, 5.47], [8.17, 5.58, 8.82], [4.6, 9.16, 1.45], [6.2, 8.08, 4.1], [1.27, 4.56, 3.04]], "La": [[6.57, 0.07, 4.5], [0.35, 10.01, 3.1], [4.53, 2.78, 1.51], [10.31, 5.51, 6.01], [9.8, 6.89, 2.9], [2.51, 9.0, 9.26], [2.27, 3.25, 5.97], [10.53, 2.78, 8.42], [4.53, 5.77, 10.91], [1.13, 5.79, 8.91], [4.88, 2.82, 8.41], [9.41, 2.15, 2.31]], "N": [[2.5, 7.04, 6.6], [6.98, 3.47, 4.37], [4.08, 11.23, 9.19], [2.2, 8.94, 4.47], [1.18, 11.3, 9.91], [6.63, 10.11, 8.73], [8.69, 4.27, 10.24], [0.41, 0.06, 1.11], [5.42, 8.75, 11.06], [6.2, 9.65, 2.67], [0.22, 3.86, 10.07], [7.33, 6.35, 3.85], [2.64, 1.59, 0.78], [2.28, 10.14, 7.11], [7.9, 4.74, 6.83], [10.95, 6.42, 0.11], [0.68, 1.47, 7.0], [2.43, 7.09, 10.62], [0.36, 3.37, 1.44], [8.37, 7.58, 9.73]], "O": [[9.9, 2.98, 5.83], [0.4, 8.05, 8.08], [6.11, 6.23, 8.79], [11.12, 10.47, 5.51], [2.44, 5.19, 4.6], [5.69, 3.39, 10.42], [6.31, 0.63, 6.91], [9.02, 4.7, 1.83], [9.0, 10.27, 0.27], [5.5, 5.03, 1.57], [2.24, 0.24, 3.63], [9.76, 0.6, 9.16], [0.58, 4.4, 7.1], [2.83, 3.09, 3.0], [9.0, 7.61, 6.64], [4.51, 11.08, 0.77], [10.94, 0.81, 3.43], [4.46, 7.69, 2.95], [7.33, 9.38, 5.23], [7.99, 2.29, 8.11], [11.12, 8.55, 1.44], [2.69, 2.4, 9.09], [10.95, 7.87, 5.06], [4.81, 10.14, 5.37], [3.55, 5.15, 8.76], [10.63, 9.3, 10.07], [0.74, 2.74, 4.35], [5.07, 6.9, 5.42], [9.44, 1.8, 0.07], [8.3, 7.92, 1.39], [9.37, 9.34, 3.47], [1.88, 6.47, 2.44], [2.46, 9.25, 1.07], [7.12, 2.8, 1.37], [9.22, 9.98, 7.54], [4.68, 8.38, 8.06], [4.85, 4.49, 6.54], [10.09, 6.02, 8.37], [8.78, 0.67, 5.89], [8.05, 0.33, 2.8], [3.1, 4.21, 0.19], [6.95, 0.88, 10.06], [3.58, 0.98, 6.56], [11.02, 5.19, 3.8]]}}, "density": {"method": "The volume that VASP's r²SCAN+rVV10 gave after the learned potential's quench.", "known_error": "It was 4% from the measured density (root mean square) in 45 oxide glasses and dense films.", "g_per_cm3": 8.46}, "thermal_conductivity": {"method": "Calculated by the harmonic theory of Allen and Feldman, in r²SCAN+rVV10 without spin, by our plane-wave PAW DFT code. That relaxed the cell's atoms again at its volume, to 0.003 eV/Å, and found its force constants by perturbation theory, at 500 eV and Γ. They were interpolated to 4×4×4 wavevectors, with the long-ranged forces of the Born charges. A mode's diffusivity sums its couplings to the others by the heat flux, and we gave that sum's delta function a Gaussian's standard deviation of 0.94 meV, which is four spacings of the lower half of the modes. The modes have Bose–Einstein statistics, and the structure is frozen at every temperature. Anharmonicity, the long free paths of sound waves, any electrons' heat and a film's interfaces are left out.", "known_error": "It usually reads low, and it failed its check on films. For about 55 bulk oxide glasses at room temperature, it gave a median 0.8 of the measured value, and 0.65 to 1.1 for eight in ten. About a quarter of those were measured as diffusivities, which we multiplied by our own heat capacities. For 19 oxide and nitride films the median was 0.8 too, but that range was 0.5 to 1.6, and it predicted the changes between one laboratory's films no better than assuming none. In–Zn and In–Ga–Zn oxides read 0.45 to 0.75, and no oxide of Hf or Zr could be checked. Other temperatures are nearly unchecked, and the cold values can be much lower still, as Si₃N₄'s was at 100 K.", "at_300_k_w_per_m_k": 0.741, "along_x_y_and_z_at_300_k_w_per_m_k": [0.73, 0.733, 0.761], "by_temperature_w_per_m_k": {"100 K": 0.391, "150 K": 0.523, "200 K": 0.621, "250 K": 0.691, "300 K": 0.741, "400 K": 0.803, "500 K": 0.837, "600 K": 0.857}}, "dielectric_response": {"method": "Perturbation theory in r²SCAN+rVV10 by our DFT code, on a shifted 2×2×2 mesh, with the ions' part from the harmonic modes at Γ. One soft mode can dominate that part in a cell.", "known_error": "These weren't themselves checked against measurements. In 356 oxide cells both constants were a median 2% above those of a method in VASP, whose static constant erred by about 25% against measured oxides. That one was 1.6 to 1.8 times too high for five of nine films with much La or Zr, and only 0.4 to 0.6 of the four highest measured constants, those of Nb₂O₅, SrTa₂O₆, LaLuO₃ and a bismuth borate.", "electronic_dielectric_constant": 5.13, "static_dielectric_constant": 22.6, "mean_born_charges_e": {"Hf": 4.6, "La": 4.22, "N": -3.15, "O": -2.65}}, "run_times": ["r²SCAN+rVV10 relaxation, perturbation theory with a field and Allen–Feldman sums in our DFT code (104 atoms): 1,119 s on 16 vCPUs (AMD EPYC)."]}